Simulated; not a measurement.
{"material": "amorphous Ta₄₄Al₃₆Hf₁₃Si₇ oxide", "nominal_atomic_percent": {"Al": 11.84, "Hf": 4.28, "O": 67.11, "Si": 2.3, "Ta": 14.47}, "how_its_cells_were_made": "The learned potential PET-MAD-S 1.6 cooled 6 melts of about 99 atoms (starting temperature 4100 to 4500 K) at 90 to 98 K/ps, with its pressure corrected to DFT's, to 45% of their starting temperature, and then to 300 K in a few ps. VASP, in r²SCAN+rVV10 without spin, then relaxed each glass's atoms and volume at 0 K. Springs kept the hot anions from pairing. So fast a quench leaves more disorder than a real glass has, and the composition may really crystallise or unmix.", "cell": "Number 1 of 6. One cell's values scatter about the glass's.", "atoms_in_the_cell": {"Al": 12, "Hf": 4, "O": 65, "Si": 2, "Ta": 14}, "structure": {"method": "A learned potential's quench, last relaxed in r²SCAN+rVV10 by our DFT code.", "cubic_cell_side_angstrom": 10.791, "positions_angstrom": {"Al": [[5.64, 5.8, 5.43], [1.06, 3.27, 10.57], [8.5, 4.89, 4.33], [3.26, 6.39, 3.89], [9.75, 7.5, 2.63], [0.53, 5.52, 4.06], [6.58, 7.24, 3.07], [7.21, 8.11, 0.52], [2.09, 9.04, 4.86], [1.53, 6.13, 1.31], [5.32, 8.41, 5.24], [2.65, 3.73, 2.24]], "Hf": [[7.67, 10.24, 5.05], [4.28, 10.68, 6.84], [2.52, 5.34, 7.05], [7.49, 8.19, 7.68]], "O": [[1.46, 10.28, 3.76], [8.63, 5.01, 6.23], [2.87, 1.17, 7.76], [3.83, 9.4, 8.29], [2.25, 4.9, 3.56], [8.5, 10.41, 3.18], [3.21, 6.56, 1.82], [6.94, 5.03, 8.36], [4.4, 2.99, 4.35], [9.46, 7.3, 7.51], [9.54, 6.43, 4.24], [8.09, 7.4, 1.96], [3.4, 0.67, 5.17], [10.12, 3.21, 0.14], [2.04, 2.29, 3.03], [7.13, 4.24, 0.0], [10.3, 8.94, 1.46], [0.37, 0.43, 1.31], [7.94, 10.13, 8.1], [10.03, 8.56, 9.61], [6.46, 0.9, 4.1], [5.07, 2.69, 9.76], [0.24, 6.27, 2.42], [5.14, 0.91, 1.77], [10.04, 2.92, 7.12], [8.53, 8.64, 5.84], [9.38, 0.41, 10.05], [10.39, 4.01, 4.4], [2.01, 7.54, 4.02], [7.97, 3.04, 4.75], [4.15, 3.35, 1.5], [4.08, 0.03, 10.43], [6.5, 8.86, 3.92], [0.13, 0.7, 8.16], [9.77, 5.22, 9.04], [2.28, 3.48, 6.32], [0.81, 8.87, 6.12], [8.85, 0.82, 6.1], [10.21, 8.68, 3.91], [7.81, 1.79, 1.46], [2.26, 2.01, 0.06], [0.74, 6.04, 5.8], [5.72, 7.5, 1.44], [7.21, 7.76, 9.6], [10.14, 1.37, 3.63], [1.33, 3.55, 8.83], [4.77, 5.77, 10.63], [6.09, 7.21, 6.43], [6.09, 9.7, 6.34], [1.68, 4.42, 0.94], [0.84, 6.77, 10.69], [6.95, 5.78, 4.11], [4.08, 4.88, 8.25], [8.63, 4.43, 2.52], [7.98, 2.46, 8.49], [1.71, 9.76, 9.99], [0.88, 1.65, 5.66], [5.97, 4.21, 6.07], [1.54, 6.77, 8.13], [3.71, 8.2, 10.62], [4.92, 7.04, 3.99], [7.08, 9.82, 0.89], [3.72, 9.07, 5.57], [5.63, 1.51, 6.69], [3.76, 5.8, 5.62]], "Si": [[3.33, 9.55, 9.8], [4.34, 7.04, 0.73]], "Ta": [[1.31, 2.09, 7.6], [10.77, 6.89, 9.07], [5.49, 4.52, 9.45], [8.97, 0.87, 8.2], [9.83, 2.37, 5.15], [6.02, 2.56, 5.24], [4.1, 1.82, 0.36], [2.65, 2.25, 4.76], [8.65, 4.26, 7.87], [10.27, 7.66, 5.72], [6.87, 0.34, 2.16], [10.62, 10.42, 2.94], [10.74, 10.02, 10.64], [8.48, 3.48, 0.99]]}}, "density": {"method": "The volume that VASP's r²SCAN+rVV10 gave after the learned potential's quench.", "known_error": "It was 4% from the measured density (root mean square) in 45 oxide glasses and dense films.", "g_per_cm3": 6.17}, "thermal_conductivity": {"method": "Calculated by the harmonic theory of Allen and Feldman, in r²SCAN+rVV10 without spin, by our plane-wave PAW DFT code. That relaxed the cell's atoms again at its volume, to 0.003 eV/Å, and found its force constants by perturbation theory, at 500 eV and Γ. They were interpolated to 4×4×4 wavevectors, with the long-ranged forces of the Born charges. A mode's diffusivity sums its couplings to the others by the heat flux, and we gave that sum's delta function a Gaussian's standard deviation of 1.3 meV, which is four spacings of the lower half of the modes. The modes have Bose–Einstein statistics, and the structure is frozen at every temperature. Anharmonicity, the long free paths of sound waves, any electrons' heat and a film's interfaces are left out.", "known_error": "It usually reads low, and it failed its check on films. For about 55 bulk oxide glasses at room temperature, it gave a median 0.8 of the measured value, and 0.65 to 1.1 for eight in ten. About a quarter of those were measured as diffusivities, which we multiplied by our own heat capacities. For 19 oxide and nitride films the median was 0.8 too, but that range was 0.5 to 1.6, and it predicted the changes between one laboratory's films no better than assuming none. In–Zn and In–Ga–Zn oxides read 0.45 to 0.75, and no oxide of Hf or Zr could be checked. Other temperatures are nearly unchecked, and the cold values can be much lower still, as Si₃N₄'s was at 100 K.", "at_300_k_w_per_m_k": 0.748, "along_x_y_and_z_at_300_k_w_per_m_k": [0.786, 0.747, 0.711], "by_temperature_w_per_m_k": {"100 K": 0.36, "150 K": 0.503, "200 K": 0.609, "250 K": 0.688, "300 K": 0.748, "400 K": 0.827, "500 K": 0.874, "600 K": 0.903}}, "dielectric_response": {"method": "Perturbation theory in r²SCAN+rVV10 by our DFT code, on a shifted 2×2×2 mesh, with the ions' part from the harmonic modes at Γ. One soft mode can dominate that part in a cell.", "known_error": "These weren't themselves checked against measurements. In 356 oxide cells both constants were a median 2% above those of a method in VASP, whose static constant erred by about 25% against measured oxides. That one was 1.6 to 1.8 times too high for five of nine films with much La or Zr, and only 0.4 to 0.6 of the four highest measured constants, those of Nb₂O₅, SrTa₂O₆, LaLuO₃ and a bismuth borate.", "electronic_dielectric_constant": 3.58, "static_dielectric_constant": 13.0, "mean_born_charges_e": {"Al": 3.09, "Hf": 5.08, "O": -2.18, "Si": 4.02, "Ta": 5.44}}, "run_times": ["r²SCAN+rVV10 relaxation, perturbation theory with a field and Allen–Feldman sums in our DFT code (97 atoms): 476 s on 16 vCPUs (AMD EPYC)."]}